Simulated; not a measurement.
{"formula": "Sb2Se", "space_group": "P-3m1", "property": "plasma frequency and Fermi velocity", "method": {"name": "r²SCAN+rVV10", "program": "The DFT code and BoltzTraP2 26.3.1", "known_error": "In our tests on 28 metals, its plasma frequencies missed the measured ones by 13% in the median and were mostly too high, most of all in the magnets Fe and FeSn, at 1.7 and 2.6 times the measured."}, "caution": "Some of these results are doubtful; see the notes after them.", "values": {"plasma_frequency_eV": null, "rms_fermi_velocity_1e5_m_per_s": null, "resistivity_times_mean_free_path_1e-16_ohm_m2": null}, "structure": {"cell": {"a": 4.173, "c": 17.314}, "sites": [["Sb", "2c", 0, 0, 0.3368], ["Sb", "2d", "1/3", "2/3", 0.1031], ["Sb", "2d", "1/3", "2/3", 0.4276], ["Se", "1a", 0, 0, 0], ["Se", "2d", "1/3", "2/3", 0.8112]], "relaxed_in": "r²SCAN+rVV10", "starting_structure": "a calculated one, made by putting other elements into a structure from the Materials Project or the Crystallography Open Database and relaxing it with the learned potential PET-OMat"}, "ground_state": {"method": "r²SCAN+rVV10", "program": "dft", "energy_above_hull_meV_per_atom": 20, "magnetic_order": "none"}, "notes_on_the_results": {"notes": ["The sums over the Fermi surface are at 300 K, without spin–orbit coupling. The plasma frequency is Drude's, unscreened. All electrons are taken to have one mean free path λ, which isn't calculated. Correlations that make electrons heavier are left out. The figures below failed a check, so they are only a guide, and aren't given as values.", "The plasma frequency is 1.18 eV in the ab plane and 0.84 along c, with a root mean square of 1.08. The root-mean-square velocity is 5.41 × 10⁵ m/s. On their own k-mesh, these sums have 0.044 states per eV and atom at the Fermi level.", "The resistivity times λ is 213 × 10⁻¹⁶ Ω m² in the ab plane and 353 along c, with a harmonic mean of 245.", "These figures aren't quite converged: between the two densest k-meshes that were used, the lowest, the middle and the highest plasma frequency differ by 0.02, 0.06 and 0.06 eV, and their root mean square by 5%.", "These figures fail our check of the slopes at some points, where the interpolated ones are about 7% too shallow.", "The remaining notes are on the crystal's structure and ground state.", "The ground state's bands, in r²SCAN+rVV10, touch or overlap only slightly, and that functional can close a real gap."]}, "run_times": {"this_property": ["r²SCAN+rVV10 single point with band energies, 5 runs (9 atoms, 225 k-points): from 18 s (bands at 38 k-points) to 80 s (bands at 231 k-points) on 4 vCPUs, summing to 3.5 min.", "r²SCAN+rVV10 single point with band energies, 12 runs (9 atoms, 225 k-points): from 11 s (bands at 320 k-points) to 1.8 min (bands at 1,661 k-points) on 16 vCPUs, summing to 9.2 min.", "r²SCAN+rVV10 single point with band energies, 3 runs (9 atoms, 225 k-points): from 4 s (bands at 320 k-points) to 5 s (bands at 2,104 k-points) on one H100 GPU, summing to 14 s.", "BoltzTraP2, band interpolation and Boltzmann transport, 5 runs (9 atoms): from 3 s (3 bands, 38 irreducible k-points) to 15 s (4 bands, 1,661 irreducible k-points) on 4 vCPUs (Intel Xeon), summing to 32 s.", "BoltzTraP2, band interpolation and Boltzmann transport, 2 runs (9 atoms, 4 bands): 94 s (4,196 irreducible k-points) and 18 min (14,730 irreducible k-points) on 32 vCPUs.", "Together these used 13 vCPU-hours and 14 s of an H100."]}}